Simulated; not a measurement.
{"series": "XPS lines: the dangling bonds of one stack, in a stack of SiO₂ on the polar faces of 4H-SiC (model 4)", "what_changes": "its site. The atom with the hole differs too, as each member says", "about": "These values are gathered from the members' own records, and the series may have further members that aren't given here. A pair of members is compared in the methods that have both. The methods disagree on it if two put it in opposite orders, each by more than any stated margin, and it's otherwise too close to tell if one is within that margin. Signs are counted likewise. A percentage is null where the mean size is within the margin. Agreement between methods doesn't show that they're right.", "quantities": [{"quantity": "the change that the defect makes in an atom's C 1s binding energy, in eV, with the defect in charge 0", "methods_and_checks": ["XPS binding energies by ΔSCF in VASP 6.6.1, with plane waves to 420 eV and PAW potentials, in the screened hybrid HSE06, the meta-GGA r²SCAN and the GGA PBEsol, each self-consistent. A binding energy is the total energy with one core electron taken from one atom, less the ground state's, with the atoms held. The valence electrons relax about the hole. The hole is spherical and has no spin, and the other core electrons are frozen, so there are no multiplets, spin–orbit splittings, satellites or widths. The structures were relaxed beforehand in our DFT code's HSE06. The runs have the one k-point (¼, ¼, ¼). The electron leaves the cell, and the hole's periodic images are removed by this study's own solution of Komsa and Pasquarello's model, with the layers' calculated optical permittivities. That leaves a lone hole at its nearest interface, with the thick layer on each side going on for ever, and with any layer of under 8.5 Å between them as it is. No layer has free carriers. The defect has the lowest form that a search found near its site, from starts that were built by rule or proposed by learned potentials. It's named as it was built, and its bonds show what it became. Only a few of the added and near atoms have a hole. Most near ones were picked for a bond to an added atom or for the largest change of their potential in our DFT code, so they aren't typical. Each charge has the spin that a search for lower electronic states found in our DFT code, and keeps it with the hole. Of the charges that stayed at the defect, those given are up to three that HSE06 has lowest as the Fermi level crosses the gap of 4H-SiC, with the one at its top, and the neutral one of a bare O vacancy. None under −4 was tried, and those over +4 only for some impurities and added protons. The defect's own images are removed by that model too, with static permittivities, and its cell is lined up with the clean stack at the far atoms. Each binding energy is calculated as a difference from the same line in a gas, and put on an absolute scale by the measured C 1s at 290.91 eV in CH₄ (as given in Huang, J. Chem. Theory Comput., 20, 7990, 2024). A shift uses no measured value. The valence edge of 4H-SiC is its bulk's, at the layer's middle in the clean stack, in each functional's own bands, and a crystal's includes spin–orbit coupling. Its distance from this cell's last filled level is our DFT code's, with r²SCAN's for PBEsol. A measurement from the Fermi level is higher by that level's height over the edge. Against measurements, this study's HSE06 values (r²SCAN's at metals) were off on average by 0.32 eV (28.4%) in 55 shifts of atoms at interfaces or defects (with the right sign in 50 of the 51 of 0.3 eV or more), 0.33 eV (12.1%) in 16 shifts between layers (with the right sign in 16 of the 16 of 0.3 eV or more) and 0.42 eV (42% of a typical shift of 1 eV) in 38 lines counted from another element's or from a metal's Fermi level. Our marks are 25% with nine right signs in ten for each of the first two groups, and 0.5 eV for the third. By those, the first misses. Without GeO₂'s values, whose miss led us to change Ge's PAW file, the first group was 0.29 eV (26.6%) off, and the first misses. 49 more measured values have no calculated one. A measured peak's assignment to a bonding is itself often inferred, and some were measured on another shell, as Ga's and Ge's 3d. As a test of the frozen core, HSE06's shifts between gas molecules were set against all-electron ΔSCF in PySCF: C 1s was, on average over 6 shifts, 0.09 eV (2%) off, mostly too large. Each value is one atom's, in one small model, and atoms of one bonding differ by a few tenths of an eV in a glass. The core is frozen but for the hole."], "members": [{"member": "a dangling bond on C, backed by three C (a C on a Si site of the top layer) (built at H183), 1.1 Å into the 4H-SiC from interface 1: C152, 1.6 Å from the defect's centre, with bonds to three Si and one C", "HSE06": 0.13, "r²SCAN": 0.14, "PBEsol": 0.14}, {"member": "a dangling bond on C, backed by three C (a C on a Si site of the top layer) (built at H183), 1.1 Å into the 4H-SiC from interface 1: C169, 0.0 Å from the defect's centre, with bonds to three C", "HSE06": -0.37}, {"member": "a dangling bond on C, backed by three Si (a C adatom on the hollow site) (built at H182), 0.4 Å into the amorphous SiO₂ from interface 1: C157, 2.6 Å from the defect's centre, with bonds to four Si", "HSE06": 0.07, "r²SCAN": 0.07, "PBEsol": 0.07}], "agreement": {"margin": 0.1, "all methods": {"on_each_member's_sign": {"agree": 1, "disagree": 0, "too_close_to_tell": 1}, "on_each_pair's_order": {"agree": 0, "disagree": 0, "too_close_to_tell": 1}}, "r²SCAN against HSE06": {"on_each_member's_sign": {"agree": 1, "disagree": 0, "too_close_to_tell": 1}, "on_each_pair's_order": {"agree": 0, "disagree": 0, "too_close_to_tell": 1}, "mean_difference": 0.005, "mean_absolute_difference_as_percent_of_the_mean_size": null, "mean_absolute_difference_in_changes_between_members_as_percent_of_their_mean_size": null}, "PBEsol against HSE06": {"on_each_member's_sign": {"agree": 1, "disagree": 0, "too_close_to_tell": 1}, "on_each_pair's_order": {"agree": 0, "disagree": 0, "too_close_to_tell": 1}, "mean_difference": 0.005, "mean_absolute_difference_as_percent_of_the_mean_size": null, "mean_absolute_difference_in_changes_between_members_as_percent_of_their_mean_size": null}}}, {"quantity": "the change that the defect makes in an atom's C 1s binding energy, in eV, with the defect in charge −1", "methods_and_checks": ["XPS binding energies by ΔSCF in VASP 6.6.1, with plane waves to 420 eV and PAW potentials, in the screened hybrid HSE06, the meta-GGA r²SCAN and the GGA PBEsol, each self-consistent. A binding energy is the total energy with one core electron taken from one atom, less the ground state's, with the atoms held. The valence electrons relax about the hole. The hole is spherical and has no spin, and the other core electrons are frozen, so there are no multiplets, spin–orbit splittings, satellites or widths. The structures were relaxed beforehand in our DFT code's HSE06. The runs have the one k-point (¼, ¼, ¼). The electron leaves the cell, and the hole's periodic images are removed by this study's own solution of Komsa and Pasquarello's model, with the layers' calculated optical permittivities. That leaves a lone hole at its nearest interface, with the thick layer on each side going on for ever, and with any layer of under 8.5 Å between them as it is. No layer has free carriers. The defect has the lowest form that a search found near its site, from starts that were built by rule or proposed by learned potentials. It's named as it was built, and its bonds show what it became. Only a few of the added and near atoms have a hole. Most near ones were picked for a bond to an added atom or for the largest change of their potential in our DFT code, so they aren't typical. Each charge has the spin that a search for lower electronic states found in our DFT code, and keeps it with the hole. Of the charges that stayed at the defect, those given are up to three that HSE06 has lowest as the Fermi level crosses the gap of 4H-SiC, with the one at its top, and the neutral one of a bare O vacancy. None under −4 was tried, and those over +4 only for some impurities and added protons. The defect's own images are removed by that model too, with static permittivities, and its cell is lined up with the clean stack at the far atoms. Each binding energy is calculated as a difference from the same line in a gas, and put on an absolute scale by the measured C 1s at 290.91 eV in CH₄ (as given in Huang, J. Chem. Theory Comput., 20, 7990, 2024). A shift uses no measured value. The valence edge of 4H-SiC is its bulk's, at the layer's middle in the clean stack, in each functional's own bands, and a crystal's includes spin–orbit coupling. Its distance from this cell's last filled level is our DFT code's, with r²SCAN's for PBEsol. A measurement from the Fermi level is higher by that level's height over the edge. Against measurements, this study's HSE06 values (r²SCAN's at metals) were off on average by 0.32 eV (28.4%) in 55 shifts of atoms at interfaces or defects (with the right sign in 50 of the 51 of 0.3 eV or more), 0.33 eV (12.1%) in 16 shifts between layers (with the right sign in 16 of the 16 of 0.3 eV or more) and 0.42 eV (42% of a typical shift of 1 eV) in 38 lines counted from another element's or from a metal's Fermi level. Our marks are 25% with nine right signs in ten for each of the first two groups, and 0.5 eV for the third. By those, the first misses. Without GeO₂'s values, whose miss led us to change Ge's PAW file, the first group was 0.29 eV (26.6%) off, and the first misses. 49 more measured values have no calculated one. A measured peak's assignment to a bonding is itself often inferred, and some were measured on another shell, as Ga's and Ge's 3d. As a test of the frozen core, HSE06's shifts between gas molecules were set against all-electron ΔSCF in PySCF: C 1s was, on average over 6 shifts, 0.09 eV (2%) off, mostly too large. Each value is one atom's, in one small model, and atoms of one bonding differ by a few tenths of an eV in a glass. The core is frozen but for the hole."], "members": [{"member": "a dangling bond on C, backed by three Si (a C adatom on the hollow site) (built at H182), 0.4 Å into the amorphous SiO₂ from interface 1: C157, 2.7 Å from the defect's centre, with bonds to four Si", "HSE06": -0.73, "r²SCAN": -0.71, "PBEsol": -0.66}, {"member": "a dangling bond on C, backed by three Si (a C adatom on the hollow site) (built at H182), 0.4 Å into the amorphous SiO₂ from interface 1: C181, 0.0 Å from the defect's centre, with bonds to three Si", "HSE06": -1.98, "r²SCAN": -1.94, "PBEsol": -1.75}, {"member": "a dangling bond on C, backed by three Si (built at H184), 0.8 Å into the 4H-SiC from interface 2: C9, 0.0 Å from the defect's centre, with bonds to three Si", "HSE06": -2.4, "r²SCAN": -2.39, "PBEsol": -2.19}, {"member": "a dangling bond on C, backed by three Si (built at H185), 0.9 Å into the 4H-SiC from interface 2: C11, 0.0 Å from the defect's centre, with bonds to three Si", "HSE06": -2.36, "r²SCAN": -2.35, "PBEsol": -2.15}], "agreement": {"margin": 0.1, "all methods": {"on_each_member's_sign": {"agree": 4, "disagree": 0}, "on_each_pair's_order": {"agree": 5, "disagree": 0, "too_close_to_tell": 1}}, "r²SCAN against HSE06": {"on_each_member's_sign": {"agree": 4, "disagree": 0}, "on_each_pair's_order": {"agree": 5, "disagree": 0, "too_close_to_tell": 1}, "mean_difference": 0.02, "mean_absolute_difference_as_percent_of_the_mean_size": 1.1, "mean_absolute_difference_in_changes_between_members_as_percent_of_their_mean_size": 1.9}, "PBEsol against HSE06": {"on_each_member's_sign": {"agree": 4, "disagree": 0}, "on_each_pair's_order": {"agree": 5, "disagree": 0, "too_close_to_tell": 1}, "mean_difference": 0.18, "mean_absolute_difference_as_percent_of_the_mean_size": 9.6, "mean_absolute_difference_in_changes_between_members_as_percent_of_their_mean_size": 8.9}}}, {"quantity": "the change that the defect makes in an atom's Si 2p binding energy, in eV, with the defect in charge −1", "methods_and_checks": ["XPS binding energies by ΔSCF in VASP 6.6.1, with plane waves to 420 eV and PAW potentials, in the screened hybrid HSE06, the meta-GGA r²SCAN and the GGA PBEsol, each self-consistent. A binding energy is the total energy with one core electron taken from one atom, less the ground state's, with the atoms held. The valence electrons relax about the hole. The hole is spherical and has no spin, and the other core electrons are frozen, so there are no multiplets, spin–orbit splittings, satellites or widths. The structures were relaxed beforehand in our DFT code's HSE06. The runs have the one k-point (¼, ¼, ¼). The electron leaves the cell, and the hole's periodic images are removed by this study's own solution of Komsa and Pasquarello's model, with the layers' calculated optical permittivities. That leaves a lone hole at its nearest interface, with the thick layer on each side going on for ever, and with any layer of under 8.5 Å between them as it is. No layer has free carriers. The defect has the lowest form that a search found near its site, from starts that were built by rule or proposed by learned potentials. It's named as it was built, and its bonds show what it became. Only a few of the added and near atoms have a hole. Most near ones were picked for a bond to an added atom or for the largest change of their potential in our DFT code, so they aren't typical. Each charge has the spin that a search for lower electronic states found in our DFT code, and keeps it with the hole. Of the charges that stayed at the defect, those given are up to three that HSE06 has lowest as the Fermi level crosses the gap of 4H-SiC, with the one at its top, and the neutral one of a bare O vacancy. None under −4 was tried, and those over +4 only for some impurities and added protons. The defect's own images are removed by that model too, with static permittivities, and its cell is lined up with the clean stack at the far atoms. Each binding energy is calculated as a difference from the same line in a gas, and put on an absolute scale by the measured Si 2p at 107.3 eV in SiH₄ (as given in Ozaki, arXiv:1607.05544, 2016). A shift uses no measured value. The valence edge of 4H-SiC is its bulk's, at the layer's middle in the clean stack, in each functional's own bands, and a crystal's includes spin–orbit coupling. Its distance from this cell's last filled level is our DFT code's, with r²SCAN's for PBEsol. A measurement from the Fermi level is higher by that level's height over the edge. Against measurements, this study's HSE06 values (r²SCAN's at metals) were off on average by 0.32 eV (28.4%) in 55 shifts of atoms at interfaces or defects (with the right sign in 50 of the 51 of 0.3 eV or more), 0.33 eV (12.1%) in 16 shifts between layers (with the right sign in 16 of the 16 of 0.3 eV or more) and 0.42 eV (42% of a typical shift of 1 eV) in 38 lines counted from another element's or from a metal's Fermi level. Our marks are 25% with nine right signs in ten for each of the first two groups, and 0.5 eV for the third. By those, the first misses. Without GeO₂'s values, whose miss led us to change Ge's PAW file, the first group was 0.29 eV (26.6%) off, and the first misses. 49 more measured values have no calculated one. A measured peak's assignment to a bonding is itself often inferred, and some were measured on another shell, as Ga's and Ge's 3d. Of the shifts in the first two groups, Si's 36 were 0.20 eV (10.8%) off. As a test of the frozen core, HSE06's shifts between gas molecules were set against all-electron ΔSCF in PySCF: Si 2p was, on average over 5 shifts, 0.26 eV (12%) too large. Each value is one atom's, in one small model, and atoms of one bonding differ by a few tenths of an eV in a glass. The core is frozen but for the hole."], "members": [{"member": "a dangling bond on C, backed by three Si (built at H184), 0.8 Å into the 4H-SiC from interface 2: Si16, 1.8 Å from the defect's centre, with bonds to four C", "HSE06": -0.98, "r²SCAN": -0.97, "PBEsol": -0.91}, {"member": "a dangling bond on C, backed by three Si (built at H185), 0.9 Å into the 4H-SiC from interface 2: Si27, 1.8 Å from the defect's centre, with bonds to four C", "HSE06": -0.99, "r²SCAN": -0.98, "PBEsol": -0.91}], "agreement": {"margin": 0.1, "all methods": {"on_each_member's_sign": {"agree": 2, "disagree": 0}, "on_each_pair's_order": {"agree": 0, "disagree": 0, "too_close_to_tell": 1}}, "r²SCAN against HSE06": {"on_each_member's_sign": {"agree": 2, "disagree": 0}, "on_each_pair's_order": {"agree": 0, "disagree": 0, "too_close_to_tell": 1}, "mean_difference": 0.01, "mean_absolute_difference_as_percent_of_the_mean_size": 1.0, "mean_absolute_difference_in_changes_between_members_as_percent_of_their_mean_size": null}, "PBEsol against HSE06": {"on_each_member's_sign": {"agree": 2, "disagree": 0}, "on_each_pair's_order": {"agree": 0, "disagree": 0, "too_close_to_tell": 1}, "mean_difference": 0.075, "mean_absolute_difference_as_percent_of_the_mean_size": 7.6, "mean_absolute_difference_in_changes_between_members_as_percent_of_their_mean_size": null}}}, {"quantity": "the change that the defect makes in an atom's Si 2p binding energy, in eV, with the defect in charge 0", "methods_and_checks": ["XPS binding energies by ΔSCF in VASP 6.6.1, with plane waves to 420 eV and PAW potentials, in the screened hybrid HSE06, the meta-GGA r²SCAN and the GGA PBEsol, each self-consistent. A binding energy is the total energy with one core electron taken from one atom, less the ground state's, with the atoms held. The valence electrons relax about the hole. The hole is spherical and has no spin, and the other core electrons are frozen, so there are no multiplets, spin–orbit splittings, satellites or widths. The structures were relaxed beforehand in our DFT code's HSE06. The runs have the one k-point (¼, ¼, ¼). The electron leaves the cell, and the hole's periodic images are removed by this study's own solution of Komsa and Pasquarello's model, with the layers' calculated optical permittivities. That leaves a lone hole at its nearest interface, with the thick layer on each side going on for ever, and with any layer of under 8.5 Å between them as it is. No layer has free carriers. The defect has the lowest form that a search found near its site, from starts that were built by rule or proposed by learned potentials. It's named as it was built, and its bonds show what it became. Only a few of the added and near atoms have a hole. Most near ones were picked for a bond to an added atom or for the largest change of their potential in our DFT code, so they aren't typical. Each charge has the spin that a search for lower electronic states found in our DFT code, and keeps it with the hole. Of the charges that stayed at the defect, those given are up to three that HSE06 has lowest as the Fermi level crosses the gap of 4H-SiC, with the one at its top, and the neutral one of a bare O vacancy. None under −4 was tried, and those over +4 only for some impurities and added protons. The defect's own images are removed by that model too, with static permittivities, and its cell is lined up with the clean stack at the far atoms. Each binding energy is calculated as a difference from the same line in a gas, and put on an absolute scale by the measured Si 2p at 107.3 eV in SiH₄ (as given in Ozaki, arXiv:1607.05544, 2016). A shift uses no measured value. The valence edge of 4H-SiC is its bulk's, at the layer's middle in the clean stack, in each functional's own bands, and a crystal's includes spin–orbit coupling. Its distance from this cell's last filled level is our DFT code's, with r²SCAN's for PBEsol. A measurement from the Fermi level is higher by that level's height over the edge. Against measurements, this study's HSE06 values (r²SCAN's at metals) were off on average by 0.32 eV (28.4%) in 55 shifts of atoms at interfaces or defects (with the right sign in 50 of the 51 of 0.3 eV or more), 0.33 eV (12.1%) in 16 shifts between layers (with the right sign in 16 of the 16 of 0.3 eV or more) and 0.42 eV (42% of a typical shift of 1 eV) in 38 lines counted from another element's or from a metal's Fermi level. Our marks are 25% with nine right signs in ten for each of the first two groups, and 0.5 eV for the third. By those, the first misses. Without GeO₂'s values, whose miss led us to change Ge's PAW file, the first group was 0.29 eV (26.6%) off, and the first misses. 49 more measured values have no calculated one. A measured peak's assignment to a bonding is itself often inferred, and some were measured on another shell, as Ga's and Ge's 3d. Of the shifts in the first two groups, Si's 36 were 0.20 eV (10.8%) off. As a test of the frozen core, HSE06's shifts between gas molecules were set against all-electron ΔSCF in PySCF: Si 2p was, on average over 5 shifts, 0.26 eV (12%) too large. Each value is one atom's, in one small model, and atoms of one bonding differ by a few tenths of an eV in a glass. The core is frozen but for the hole."], "members": [{"member": "a dangling bond on C, backed by three Si (built at H184), 0.9 Å into the 4H-SiC from interface 2: Si16, 1.9 Å from the defect's centre, with bonds to four C", "HSE06": -0.05, "r²SCAN": -0.08}, {"member": "a dangling bond on C, backed by three Si (built at H185), 1.0 Å into the 4H-SiC from interface 2: Si27, 1.8 Å from the defect's centre, with bonds to four C", "HSE06": -0.02, "r²SCAN": -0.04}], "agreement": {"margin": 0.1, "r²SCAN against HSE06": {"on_each_member's_sign": {"agree": 0, "disagree": 0, "too_close_to_tell": 2}, "on_each_pair's_order": {"agree": 0, "disagree": 0, "too_close_to_tell": 1}, "mean_difference": -0.025, "mean_absolute_difference_as_percent_of_the_mean_size": null, "mean_absolute_difference_in_changes_between_members_as_percent_of_their_mean_size": null}}}]}